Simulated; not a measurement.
{"formula": "CsNH2SO3", "space_group": "P2_1/c", "property": "relaxed structure and formation energy", "method": {"name": "r²SCAN", "program": "dft", "known_error": "On oxides and halides in our tests, it missed measured formation enthalpies by 0.07 eV per atom and volumes by 1% on average. Its competing phases and elements may have used one too. Put on one zero, their energies agreed within 0.13 meV per atom in nine of ten, but about one magnetic run in fifty ended in another state."}, "notes": ["The hull is built from a list of measured and predicted phases of these elements, in the same method. Most of those were relaxed by a learned potential and then loosely by DFT, which in a few left the potential's cell as it was.", "The formation energy leaves out zero-point energy, which matters with so much hydrogen, and in our tests those of compounds rich in N–H bonds lay 0.06 to 0.19 eV per atom below their measured enthalpies.", "A label such as H1 counts that element's sites, in the structure's order.", "The gap in r²SCAN is typically 20 to 30% too narrow, by our tests."], "caution": "Some of these results are doubtful; see the notes after them.", "structure": {"cell": {"a": 8.231, "b": 7.61, "c": 8.431, "beta": 116.14}, "sites": [["Cs", "4e", 0.1846, 0.1449, 0.4433], ["N", "4e", 0.3573, 0.5325, 0.6443], ["H", "4e", 0.3663, 0.6084, 0.7481], ["H", "4e", 0.4841, 0.0104, 0.1693], ["S", "4e", 0.277, 0.6509, 0.4605], ["O", "4e", 0.105, 0.7209, 0.4431], ["O", "4e", 0.2581, 0.525, 0.3218], ["O", "4e", 0.4064, 0.7089, 0.9764]], "relaxed_in": "r²SCAN", "before_relaxation": {"source": "a measured one from the Crystallography Open Database", "space_group": "P2_1/c", "cell": {"a": 8.25, "b": 7.625, "c": 8.4, "beta": 116.11}, "sites": [["Cs", "4e", 0.1845, 0.1441, 0.4446], ["N", "4e", 0.3526, 0.5324, 0.6442], ["H", "4e", 0.355, 0.622, 0.719], ["H", "4e", 0.461, 0.01, 0.165], ["S", "4e", 0.2747, 0.649, 0.4608], ["O", "4e", 0.1061, 0.7234, 0.4435], ["O", "4e", 0.252, 0.5244, 0.3218], ["O", "4e", 0.4069, 0.7158, 0.9778]]}}, "values": {"formation_energy_eV_per_atom": -1.25, "energy_above_hull_meV_per_atom": 60, "cohesive_energy_eV_per_atom": 3.95, "band_gap_eV": 5.97, "gap_is_direct": false, "least_direct_gap_eV": 5.99, "density_g_per_cm3": 3.21, "volume_Å3_per_atom": 14.81, "magnetic_order": "none", "dimensions_of_bonding": 3, "is_polar": false, "nearest_neighbours_Å": {"N–H": 1.02, "S–O": 1.46, "Cs–O": 3.11}, "neighbours": {"Cs": "8 O at 3.11 to 3.45 Å and 2 N at 3.39 and 3.65 Å [1 more N at 3.94 Å]", "N": "2 H at 1.02 Å (109° apart), 1 S at 1.66 Å and 2 Cs at 3.39 and 3.65 Å", "H1": "1 N at 1.02 Å, facing 1 O at 1.96 Å (N–H···O 168°)", "H2": "1 N at 1.02 Å, facing 1 O at 2.09 Å (N–H···O 162°)", "S": "3 O (1 at 1.46 and 2 at 1.47 Å) and 1 N at 1.66 Å", "O1 and O2": "1 S at 1.46 to 1.47 Å and 3 Cs at 3.11 to 3.45 Å", "O3": "1 S at 1.47 Å and 2 Cs at 3.17 and 3.20 Å"}, "shortest_distances_of_other_pairs_Å": {"Cs–S": 3.82}, "lowest_mixture_of_other_formulas": [{"formula": "(NH4)2SO4", "space_group": "Pna2_1", "share_of_atoms": 0.469, "formation_energy_eV_per_atom": -0.886, "structure_is_from": "the Materials Project"}, {"formula": "Cs2SO4", "space_group": "Pnma", "share_of_atoms": 0.438, "formation_energy_eV_per_atom": -2.043, "structure_is_from": "the Materials Project"}, {"formula": "N2", "space_group": "Pa-3", "share_of_atoms": 0.062, "formation_energy_eV_per_atom": -0.016, "structure_is_from": "the Materials Project"}, {"formula": "S", "share_of_atoms": 0.031}], "energy_above_that_mixture_meV_per_atom": 60}, "measured": ["Measured at 298 K: a = 8.250 Å, b = 7.625 Å, c = 8.400 Å and β = 116.11° (Schreuer, Zeitschrift für Kristallographie - New Crystal Structures 214, 306, 1999; COD 8101552). The relaxed volume is 0.1% smaller. In the measured cell, the relaxed fractional coordinates put every atom but H within 0.06 Å of its measured place, and every H within 0.25 Å. A measured place of H is often rough, above all where it was found with X-rays, which hardly see H and put it too near the atom that it is bonded to.", "Measured: volume 14.83 Å³/atom (298 K, diffraction)."], "notes_on_the_results": {"notes": ["DFT reaches this structure both by itself and after a learned potential has taken the relaxation's first steps. No distortion of lower symmetry was looked for, except any that an order of spins or orbitals brings, so the crystal may be unstable against one.", "The formation energy is relative to bcc Cs, N₂ molecules, H₂ molecules, orthorhombic S₈ and O₂ molecules.", "Learned potentials relaxed some other structures of this formula and put them higher, and DFT didn't calculate them, so one may still be lower. The nearest is in space group Pnma, and is estimated to lie about 25 meV per atom higher.", "The relaxed crystal is itself among the listed phases, one from the Materials Project, and the Materials Project or the COD lists a sample in its space group.", "No moments survive from a start with parallel spins.", "The band gap is indirect, from the zone-boundary point k = (0.5, 0, 0) to Γ. The least direct gap lies at Γ. Here k is in the reciprocal axes of the conventional cell."]}, "run_times": {"relaxation_and_ground_state": ["The learned potential PET-MAD, first guess at the structure, which DFT may not use (32 atoms): 10 s on 4 vCPUs (Intel Xeon).", "r²SCAN single point, 3 runs (32 atoms): from 8 s (3×3×3 k-mesh, spin-polarised) to 16 s (90 k-points) on 16 vCPUs (AMD EPYC), summing to 37 s.", "r²SCAN relaxation, 2 runs (32 atoms): 14 s (3×3×3 k-mesh, 7 steps) and 16 s (16 k-points, 8 steps) on 16 vCPUs (AMD EPYC).", "r²SCAN single point with band energies, 2 runs (32 atoms, 3×3×3 k-mesh): 9 s (bands at 20 k-points) and 19 s (bands at 74 k-points) on 16 vCPUs (AMD EPYC).", "Together these used 26 vCPU-minutes."]}}